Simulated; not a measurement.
{"formula": "La8Ir3PTe3", "space_group": "R-3m", "property": "Bader charges", "method": {"name": "r²SCAN+rVV10, with Bader's analysis of the density", "program": "our DFT code", "known_error": "In our tests on over 100 crystals, our DFT code's and VASP's mean charges of an element differed by 0.01 e in the median, and by about 0.3 e at most, in perchlorates, where our DFT code's match a calculation with all the electrons."}, "notes": ["Sites are numbered by element in the order of the structure's list, and are given only where an element's atoms differ by 0.05 e or more.", "A Bader charge is not an oxidation state: in a salt it's usually smaller, and in an alloy it also counts how the atoms share the space.", "Our own script averages the atoms' charges, and gives any maximum of the density on a bond between two like atoms of a non-metal or metalloid to those atoms.", "The values leave out spin–orbit coupling."], "caution": "Some of these results are doubtful; see the notes after them.", "values": {"mean_charges_e": null}, "structure": {"cell": {"a": 8.573, "c": 22.432}, "sites": [["La", "6c", 0, 0, 0.2372], ["La", "18h", 0.1629, 0.8371, 0.0969], ["Ir", "9d", 0.5, 0, 0.5], ["P", "3b", 0, 0, 0.5], ["Te", "9e", 0.5, 0, 0]], "relaxed_in": "r²SCAN+rVV10", "starting_structure": "a calculated one from the Alexandria database"}, "ground_state": {"method": "r²SCAN+rVV10", "program": "our DFT code", "energy_above_hull_meV_per_atom": 94, "magnetic_order": "none"}, "notes_on_the_results": {"notes": ["A run for this analysis departs from the ground state's: a moment differs by 0.44 μB. So one of the two isn't converged, or they are in different states. For that reason its figures, which follow, don't count as the crystal's values.", "Bader charges, in e, as each element's mean: La +1.44, Ir −1.97, P −1.71 and Te −1.32.", "Where an element's atoms differ, their charges by site are: La1 +1.51 and La2 +1.42.", "The atoms' regions have mean volumes, in Å³, of: La 26.1, Ir 35.0, P 31.4 and Te 43.5.", "The remaining notes are on the crystal's structure and ground state.", "No moments are counted, by the atomic spheres and the net moment, but the run that gives the ground state's energy is spin-polarised, which the real crystal may not be. Its spin density's absolute value adds up to 0.10 μB per atom. Other results here may be for a state without spin."]}, "run_times": {"this_property": ["Our DFT code, r²SCAN+rVV10 single point with Bader charges, 2 runs (15 atoms, 6×6×6 k-mesh, spin-polarised): 68 s to 5.7 min each on 16 vCPUs."]}}